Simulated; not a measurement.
{"formula": "Tl2PbNiF6", "space_group": "Pmmn", "property": "effective masses", "method": {"name": "r²SCAN+U without spin–orbit coupling or phonons, as the bare bands' conductivity masses, averaged over each edge's carriers at 300 K", "program": "The DFT code and BoltzTraP2 26.3.1", "known_error": "We have no test on magnets, whose masses depend strongly on the functional and the U."}, "notes": ["A carrier's mass is the harmonic mean over directions.", "The distance to the next band is the least at one k-point, among the states within 0.1 eV of the edge.", "Spin–orbit coupling on its heavy atoms can change the masses markedly.", "The moments are held in their order, which a real crystal may have lost at 300 K. Another order, even of nearly the same energy, can halve or double a heavy mass.", "These masses can depend strongly on the U, and with the same U two codes differed by a quarter in one of our tests. Real carriers in such a crystal may hop as small polarons, which are left out.", "The remaining notes are on the crystal's structure and ground state.", "In our tests on five chlorides and bromides, the gap in r²SCAN with a U was up to 1.5 eV too narrow. We have tested no fluoride, whose gap may be several eV too narrow.", "With spin–orbit coupling a gap in r²SCAN+U is usually too narrow, so it needn't be nearer the real one than the gap without.", "r²SCAN+U can choose the wrong magnetic order, or give one to a crystal that really has none."], "caution": "The crystal's structure or ground state is in some doubt; see the notes after the results.", "values": {"electron_mass_mₑ": 0.86, "electron_masses_by_direction_mₑ": {"along a": 0.62, "along b": 0.68, "along c": 2.4}, "electron_density_of_states_mass_mₑ": 1.9, "effective_density_of_conduction_states_at_300_K_per_cm3": 6.4e+19, "distance_to_the_next_conduction_band_of_its_spin_eV": 0.0, "hole_mass_mₑ": 1.9, "hole_masses_by_direction_mₑ": {"along b": 0.88, "along a": 3.4, "along c": 5.8}, "hole_density_of_states_mass_mₑ": 2.0, "effective_density_of_valence_states_at_300_K_per_cm3": 7e+19, "distance_to_the_next_valence_band_of_its_spin_eV": 0.0}, "structure": {"origin_choice": 2, "cell": {"a": 5.999, "b": 8.748, "c": 6.554}, "sites": [["Tl", "4e", 0.25, 0.0229, 0.2112], ["Pb", "2a", 0.25, 0.25, 0.7117], ["Ni", "2b", 0.25, 0.75, 0.7807], ["F", "4e", 0.25, 0.5198, 0.7965], ["F", "4f", 0.5043, 0.25, 0.0059], ["F", "4f", 0.5093, 0.25, 0.4289]], "relaxed_in": "r²SCAN+U (U = 2.4 eV on Ni)", "starting_structure": "a calculated one from the Alexandria database"}, "ground_state": {"method": "r²SCAN+U", "program": "dft", "energy_above_hull_meV_per_atom": 36, "magnetic_order": "antiferromagnetic"}, "notes_on_the_results": {"notes": ["The magnetic cell is twice as large as the crystal's primitive cell. That folds the bands, so the next band can be the same one, brought from another wavevector.", "The remaining notes are on the crystal's structure and ground state.", "The ground state's band edges weren't searched for again with spin–orbit coupling, so its gap with that may be too wide."]}, "run_times": {"this_property": ["r²SCAN+U single point with band energies, 9 runs (40 atoms, 60 k-points, spin-polarised): from 36 s (bands at 1 k-point) to 4.4 min (bands at 160 k-points) on 16 vCPUs (Intel Xeon), summing to 29 min.", "BoltzTraP2, band interpolation and Boltzmann transport (40 atoms, 18 bands, 396 irreducible k-points): 6 s on 4 vCPUs (AMD EPYC).", "Together these used 7.8 vCPU-hours."]}}